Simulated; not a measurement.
{"formula": "CsBa2Ta3O10", "space_group": "P4/mmm", "property": "point defect", "of": {"defect": "Ba on Cs's site"}, "method": {"name": "r²SCAN supercell at one k-point, searched from several starting structures in PBEsol, relaxed in VASP, given its energies by single points in our DFT code, corrected for its size, and set against HSE06's band edges", "program": "VASP 6.6.1 for the supercells' structures, with our DFT code for their energies, our DFT code for the band edges and the permittivity, and pydefect 0.10.1 for the correction", "known_error": "This sort of defect wasn't checked systematically, but donors' levels deeper than 0.1 eV were 0.4 eV from measured ones on average, and anion vacancies' 0.6 eV; formation energies were 0.5 eV off for Schottky and Frenkel pairs, nearly all in halides, and a like calculation of neutral oxygen vacancies was 0.8 eV off. All those tests but the oxygen vacancies' had VASP's energies for the supercells, and not our DFT code's. The cells weren't relaxed again in our DFT code, which would usually change the energies only slightly."}, "notes": ["Charges from +1 to −1 were calculated, in a supercell of 128 atoms whose images lie 11.2 Å apart. There, at one mean-value k-point, away from Γ, VASP relaxed ten defect structures with PBEsol, and then, with r²SCAN, the best at each charge that the defect held. A relaxation stops, often at its first step in the second functional, once it is predicted to gain under 4 meV more in the first or 8 meV in the second, and that gain is counted. One that runs out of steps may have up to 50 meV left. The size correction (after Kumagai and Oba) uses a static permittivity of 15 to 35 by axis.", "Only the nearest neighbours are listed, so longer bonds may be left out. In such a compound of Ta, HSE06's gap may be too wide as well as too narrow, and the levels' depths err with it. The edges' error also passes into the formation energies of charged states, and of those with a shallow or localised carrier.", "The remaining notes are on the crystal's structure and ground state.", "The gap in r²SCAN is typically 20 to 30% too narrow, by our tests."], "caution": "Some of these results are doubtful; see the notes after them.", "values": {"host_band_gap_eV": 3.38, "stable_charges": [1, 0], "further_charges_may_be_stable": true, "transition_levels": [{"charges": "+1/0", "above_valence_band_eV": 3.37, "below_conduction_band_eV": 0.01, "kind": "shallow donor"}], "formation_energy_with_fermi_level_at_valence_band_top_eV": {"+1": -3.45, "0": -0.08}, "formation_energy_with_fermi_level_in_mid_gap_eV": -1.76, "growth_for_these_energies": {"favours_the_defect": "most", "chemical_potentials_from_elements_at_0_K_eV": {"Ba": -2.23, "Cs": -0.67}, "in_equilibrium_with": ["elemental Ta", "solid Ba₅Ta₄O₁₅ from the Materials Project", "solid Ba₃Ta₅O₁₅ from the Materials Project"]}, "opposite_growth": {"chemical_potentials_from_elements_at_0_K_eV": {"Ba": -5.71, "Cs": -2.31}, "in_equilibrium_with": ["O₂ gas at 1000 K and 1 bar", "solid Cs₃Ta₅O₁₄ from the Materials Project", "solid Cs₂BaTa₂O₇ from Alexandria"], "adds_to_formation_energy_eV": 1.85}}, "structure": {"cell": {"a": 3.963, "c": 15.901}, "sites": [["Cs", "1a", 0, 0, 0], ["Ba", "2g", 0, 0, 0.3566], ["Ta", "1d", 0.5, 0.5, 0.5], ["Ta", "2h", 0.5, 0.5, 0.2109], ["O", "2e", 0, 0.5, 0.5], ["O", "2h", 0.5, 0.5, 0.1001], ["O", "2h", 0.5, 0.5, 0.376], ["O", "4i", 0, 0.5, 0.2357]], "relaxed_in": "r²SCAN", "starting_structure": "a calculated one, made by putting other elements into a structure from the Materials Project or the Crystallography Open Database and relaxing it with the learned potential PET-OMat"}, "ground_state": {"method": "r²SCAN", "program": "our DFT code", "energy_above_hull_meV_per_atom": 0, "magnetic_order": "none"}, "notes_on_the_results": {"notes": ["Aligned by the mean electrostatic potential, HSE06's valence-band top lies 0.73 eV below r²SCAN's, and its conduction-band bottom 0.22 eV above r²SCAN's, whose gap is 2.43 eV with the supercell's settings. These values leave out spin–orbit coupling, which hardly changes the ground state's gap. Unless it is said below, a deep level stays put while those edges move, so its depth changes by that edge's shift.", "The formation energies and levels are from single points in our DFT code with r²SCAN, at the same k-point, on the structures that VASP relaxed: the perfect cell's and the defect's at a charge of +1. The elements' energies are our DFT code's too, as the chemical potentials are. The structures, the spins, the orbitals that decide which states count and the band masses are VASP's. So are r²SCAN's own gap and band edges above.", "The level (+1/0) is shallow: no deeper state of its electron was found by a search that began in PBEsol, and a hydrogen-like model with a calculated band mass of 0.44 free-electron masses binds it by under 0.01 eV.", "At a charge of +1, it has 8 O at 2.94 to 3.09 Å, where Cs had 8 O at 3.22 Å.", "At a charge of −1 the extra electrons spread widely from each of the search's usual starting structures that settled in PBEsol, whose conduction band lies too low. So three distorted starting structures were relaxed again at a k-point where that band lies 1.02 eV higher. None gave a settled structure with those electrons localised in the gap. A DX centre isn't ruled out.", "O₂ is taken as no richer than at 1000 K and 1 bar, and all else is at 0 K. When neutral it costs about nothing, so it mixes freely with the host."]}, "run_times": {"this_property": ["Our DFT code, HSE06 single point with band energies (16 atoms, 36 k-points, bands at 3 k-points): 77 s on 16 vCPUs (Intel Xeon).", "Our DFT code, r²SCAN single point with band energies (16 atoms, 98 k-points, bands at 4 k-points): 19 s on 4 vCPUs (Intel Xeon).", "Our DFT code, r²SCAN DFPT Γ-point phonons, permittivity and Born charges with their ground state (16 atoms, 64 k-points, further k-points of its own for the field's response): 50 s on 16 vCPUs (Intel Xeon).", "pydefect, finite-size charge corrections, 11 runs: 2 to 4 s each on 4 vCPUs, summing to 30 s.", "Our DFT code, r²SCAN single point, 2 runs (128 atoms, 1 k-point): 1.9 min (charged cell) and 2.9 min on 4 vCPUs (Intel Xeon).", "Its runs, timed or not, include those on the perfect crystal, and any on an element, but not those behind its hull of competing phases."]}}